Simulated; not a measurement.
{"formula": "RbLiNpSe3", "space_group": "Cmcm", "property": "Bader charges", "method": {"name": "r²SCAN+rVV10, with Bader's analysis of the density", "program": "our DFT code", "known_error": "In our tests on over 100 crystals, our DFT code's and VASP's mean charges of an element differed by 0.01 e in the median, and by about 0.3 e at most, in perchlorates, where our DFT code's match a calculation with all the electrons."}, "notes": ["Sites are numbered by element in the order of the structure's list, and are given only where an element's atoms differ by 0.05 e or more.", "A Bader charge is not an oxidation state: in a salt it's usually smaller, and in an alloy it also counts how the atoms share the space.", "Our own script averages the atoms' charges, and gives any maximum of the density on a bond between two like atoms of a non-metal or metalloid to those atoms.", "The values leave out spin–orbit coupling.", "The remaining notes are on the crystal's structure and ground state.", "A partly filled 5f shell has several states in r²SCAN, and a calculation can end in one that is up to 0.1 eV per atom above the lowest, with another gap and another ranking of the magnetic orders.", "The ground state's moments on neptunium are the spins alone, without the orbital moments that spin–orbit coupling brings. The real moments on neptunium, and their order, may be quite different, or they may vanish.", "r²SCAN puts the filled 5f levels of neptunium too high and the empty ones too low, so the real gap may be much wider than r²SCAN's.", "With spin–orbit coupling a gap in r²SCAN+rVV10 is usually too narrow, so it needn't be nearer the real one than the gap without.", "r²SCAN+rVV10 can choose the wrong magnetic order, or give one to a crystal that really has none."], "caution": "The crystal's structure or ground state is in some doubt; see the notes after the results.", "structure": {"cell": {"a": 4.231, "b": 14.527, "c": 10.908}, "sites": [["Rb", "4c", 0, 0.2592, 0.25], ["Li", "4c", 0, 0.5392, 0.25], ["Np", "4a", 0, 0, 0], ["Se", "4c", 0, 0.9458, 0.25], ["Se", "8f", 0, 0.3754, 0.5502]], "relaxed_in": "r²SCAN+rVV10", "starting_structure": "a calculated one from the Open Quantum Materials Database"}, "values": {"mean_charges_e": {"Rb": 0.82, "Li": 0.86, "Np": 1.91, "Se": -1.19}, "charges_of_unlike_sites_e": {"Se1": -1.26, "Se2": -1.16}, "mean_basin_volumes_Å3": {"Rb": 28.2, "Li": 3.5, "Np": 20.4, "Se": 38.5}}, "ground_state": {"method": "r²SCAN+rVV10", "program": "our DFT code", "energy_above_hull_meV_per_atom": 0, "magnetic_order": "antiferromagnetic", "kind_of_order_is_decided_in_this_method": false}, "notes_on_the_results": {"notes": ["The remaining notes are on the crystal's structure and ground state.", "The magnetic order is undecided, since the lowest states are too close to rank with confidence.", "The ground state's band edges weren't searched for again with spin–orbit coupling, so its gap with that may be too wide."]}, "run_times": {"this_property": ["Our DFT code, r²SCAN+rVV10 single point with Bader charges (24 atoms, 56 k-points, spin-polarised): 6.4 min on 16 vCPUs (Intel Xeon)."]}}